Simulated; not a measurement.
{"formula": "Cs2KGaF6", "space_group": "Fm-3m", "property": "orbital make-up of the electronic states", "method": {"name": "r²SCAN, with Löwdin's projections of the states", "program": "our DFT code", "known_error": "In our tests on 61 crystals, our DFT code and VASP agreed within 0.05 eV on a centre and 1 point on a share nine times in ten, but another choice of orbitals often changes a share by 10 to 60% of itself, and typically moves a centre by 0.1 eV, or by 0.3 for an early metal's d and 0.7 for a metal's p."}, "notes": ["Our DFT code projects the states on free atoms' orbitals, made orthogonal by Löwdin's method, and our own script averages over energy, so counts and shares are approximate.", "A shell's centre is the mean energy of the middle 80% of its filled states, over all its element's atoms, and its marks are the means around their 10% and 90% points. Its count includes its share of the bonds, so a formally empty shell has one too.", "What a shell has below the lowest energy that is counted, as in the 2s bands of N, O and F, is left out, so its count can be short.", "Energies are from the valence-band top, and states are counted down to −12 eV, or −17 for Cs 5p, K 3p and Ga 4s. A shell may have gaps between its marks, so its centre is a mean and needn't be a level. Weight in a distant band can pull a mark far out, and the centre too.", "The shares of the highest filled and the lowest empty state are means over any states that are degenerate with them. Those within 0.3 eV can differ, since a flatter band nearby can outweigh that state.", "The empty d shell of Cs isn't projected on, so the other atoms' shares take in part of that weight.", "These states are calculated without spin–orbit coupling, which would split Cs 5p.", "The remaining notes are on the crystal's structure and ground state.", "The gap of a halide in r²SCAN is typically 25 to 35% too narrow, by our tests."], "caution": "Some of these results are doubtful; see the notes after them.", "values": {"filled_shells": {"Cs 5p": {"electrons_per_atom": 5.9, "centre_eV": -4.31, "lower_mark_eV": -4.6, "upper_mark_eV": -3.2}, "K 3p": {"electrons_per_atom": 6.0, "centre_eV": -9.41, "lower_mark_eV": -9.4, "upper_mark_eV": -9.4}, "Ga 4s": {"electrons_per_atom": 0.4, "centre_eV": -4.12, "lower_mark_eV": -4.2, "upper_mark_eV": -4.1}, "Ga 4p": {"electrons_per_atom": 0.6, "centre_eV": -2.45, "lower_mark_eV": -4.4, "upper_mark_eV": -2.0}, "F 2p": {"electrons_per_atom": 5.7, "centre_eV": -0.83, "lower_mark_eV": -2.9, "upper_mark_eV": -0.1}}, "shares_within_0.3_eV_of_the_valence_band_top_percent": {"F 2p": 97, "the rest": 3}, "shares_within_0.3_eV_of_the_conduction_band_bottom_percent": {"Ga 4s": 12, "F 2p": 6, "the rest": 82}, "shares_of_the_highest_filled_state_percent": {"F 2p": 100}, "shares_of_the_lowest_empty_state_percent": {"Ga 4s": 11, "F 2p": 4, "the rest": 85}}, "structure": {"cell": {"a": 8.977}, "sites": [["Cs", "8c", 0.25, 0.25, 0.25], ["K", "4a", 0, 0, 0], ["Ga", "4b", 0.5, 0.5, 0.5], ["F", "24e", 0.2877, 0, 0]], "relaxed_in": "r²SCAN", "starting_structure": "a calculated one from the Materials Project"}, "ground_state": {"method": "r²SCAN", "program": "our DFT code", "energy_above_hull_meV_per_atom": 0, "magnetic_order": "none"}, "notes_on_the_results": {"notes": ["The highest energy at which Cs 5p holds most of the states is −3.94 eV, and the next band begins 1.45 eV above that. The highest energy at which K 3p holds most of the states is −9.34 eV, and the next band begins 4.60 eV above that.", "The rest of the states lies in shells that aren't named, such as most elements' outer s, or in no orbital, as between the atoms. At the conduction-band bottom it is so large that the named shells are a poor description. Most metals' empty p shells aren't projected on, so their neighbours' counts and shares take in part of that weight."]}, "run_times": {"this_property": ["Our DFT code, r²SCAN single point with density of states (10 atoms, 5×5×5 k-mesh, 11×11×11 k-mesh for the density of states): 3 s on 16 vCPUs (AMD EPYC)."]}}